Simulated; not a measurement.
{"formula": "ScPSe2S2", "space_group": "P-1", "property": "Seebeck coefficient against doping and temperature", "of": {"carriers": "electrons"}, "method": {"name": "Boltzmann equation at a constant relaxation time, on r²SCAN's bands with spin–orbit coupling and without rVV10", "program": "The DFT code and BoltzTraP2 26.3.1", "known_error": "In our only tests with gaps over 1 eV in r²SCAN, on three oxides and TiCoSb, whose gaps reach 2.2 eV, it fell short of all 14 measured coefficients, typically by a third."}, "notes": ["BoltzTraP2 interpolated the bands from 271 k-points that symmetry leaves distinct, and misses further points near the edges by about 1 meV.", "Each mass is that of one parabolic band with as many electrons and the same conductivity or Seebeck coefficient.", "The values without an axis are for grains of all orientations side by side. In so low a symmetry the axes are the conductivity's principal ones, which are found anew at each doping and temperature.", "While one sign of carrier conducts, the coefficient depends on how the relaxation time changes with energy, and not on its length. The second set of values has scattering in proportion to the density of states, which in doped crystals missed measurements by more, nearly always falling short, and sometimes had the wrong sign.", "The highest power factor is sought among the dopings of 10¹⁷ to 10²¹ per cm³ that give the coefficient the carriers' own sign, and leave the Fermi level within 0.5 eV of the gap.", "Doping only moves the Fermi level in the static crystal's bands, which is crude at 10²¹ per cm³. Phonon drag and polarons are left out, and whether the crystal can be so doped or so heated isn't calculated.", "The remaining notes are on the crystal's structure and ground state.", "The gap in r²SCAN+rVV10 is typically 20 to 30% too narrow, by our tests."], "caution": "Some of these results are doubtful; see the notes after them.", "values": {"net_doping_per_cm3": [1e+18, 1e+19, 1e+20, 1e+21], "seebeck_coefficient_microvolt_per_K": {"300 K": [-552, -355, -166, -35], "600 K": [-629, -431, -236, -69], "900 K": [-672, -474, -278, -96]}, "seebeck_coefficient_with_scattering_by_density_of_states_microvolt_per_K": {"300 K": [-513, -316, -130, -16], "600 K": [-589, -391, -198, -36], "900 K": [-632, -434, -238, -58]}, "seebeck_coefficient_by_axis_microvolt_per_K": {"best conducting": {"300 K": [-550, -352, -164, -39], "600 K": [-630, -432, -238, -76], "900 K": [-676, -478, -282, -103]}, "second": {"300 K": [-555, -357, -168, -30], "600 K": [-631, -432, -237, -60], "900 K": [-669, -471, -273, -86]}, "third": {"300 K": [-560, -362, -163, -15], "600 K": [-615, -416, -218, -52], "900 K": [-654, -457, -259, -92]}}, "conductivity_over_relaxation_time_1e18_per_ohm_m_s": {"300 K": [0.026, 0.26, 2.5, 18], "600 K": [0.023, 0.23, 2.2, 17], "900 K": [0.02, 0.2, 1.9, 15]}, "conductivity_over_relaxation_time_by_axis_1e18_per_ohm_m_s": {"best conducting": {"300 K": [0.045, 0.45, 4.3, 31], "600 K": [0.039, 0.39, 3.8, 30], "900 K": [0.034, 0.34, 3.3, 27]}, "second": {"300 K": [0.03, 0.29, 2.9, 21], "600 K": [0.026, 0.26, 2.6, 19], "900 K": [0.023, 0.23, 2.2, 17]}, "third": {"300 K": [0.0039, 0.039, 0.39, 1.7], "600 K": [0.0033, 0.033, 0.31, 1.7], "900 K": [0.0026, 0.026, 0.25, 1.6]}}, "undoped_seebeck_coefficient_microvolt_per_K": {"900 K": -499}, "undoped_seebeck_coefficient_with_scattering_by_density_of_states_microvolt_per_K": {"900 K": -805}, "undoped_seebeck_coefficient_by_axis_microvolt_per_K": {"best conducting": {"900 K": -642}, "second": {"900 K": -515}, "third": {"900 K": 305}}, "undoped_conductivity_over_relaxation_time_1e18_per_ohm_m_s": {"900 K": 0.00048}, "undoped_conductivity_over_relaxation_time_by_axis_1e18_per_ohm_m_s": {"best conducting": {"900 K": 0.00072}, "second": {"900 K": 0.00059}, "third": {"900 K": 0.00014}}, "undoped_carriers_of_each_sign_per_cm3": {"900 K": 1.8e+16}, "fermi_level_above_the_conduction_band_bottom_eV": {"300 K": [-0.11, -0.05, 0.03, 0.21], "600 K": [-0.27, -0.15, -0.02, 0.2], "900 K": [-0.44, -0.27, -0.08, 0.18]}, "conductivity_mass_in_electron_masses": {"300 K": [1.1, 1.1, 1.1, 1.6], "600 K": [1.2, 1.2, 1.3, 1.7], "900 K": [1.4, 1.4, 1.5, 1.9]}, "seebeck_mass_in_electron_masses": {"300 K": [1.6, 1.6, 1.5, 1.2], "600 K": [1.4, 1.4, 1.4, 1.2], "900 K": [1.3, 1.3, 1.3, 1.1]}, "highest_power_factor_over_relaxation_time_1e10_W_per_m_K2_s": {"300 K": 7.0, "600 K": 14, "900 K": 19}, "doping_at_that_power_factor_per_cm3": {"300 K": 1e+20, "600 K": 2e+20, "900 K": 3e+20}, "seebeck_coefficient_at_that_power_factor_microvolt_per_K": {"300 K": -157, "600 K": -168, "900 K": -177}, "gap_of_these_bands_eV": 1.62}, "structure": {"cell": {"a": 6.437, "b": 6.606, "c": 6.938, "alpha": 84.02, "beta": 88.75, "gamma": 78.58}, "sites": [["Sc", "2i", 0.2077, 0.1918, 0.0655], ["P", "2i", 0.3136, 0.7714, 0.8152], ["Se", "2i", 0.0689, 0.0559, 0.7385], ["Se", "2i", 0.4102, 0.2715, 0.3719], ["S", "2i", 0.1261, 0.5531, 0.8098], ["S", "2i", 0.4148, 0.7874, 0.0916]], "relaxed_in": "r²SCAN+rVV10", "starting_structure": "a calculated one from the Open Quantum Materials Database"}, "ground_state": {"method": "r²SCAN+rVV10", "program": "dft", "energy_above_hull_meV_per_atom": 5, "magnetic_order": "none"}, "notes_on_the_results": {"notes": ["The bands have a gap of 1.62 eV, against a gap of 1.62 eV without spin–orbit coupling.", "Within 0.3 eV of their bottom, the conduction bands have minima at Γ (one valley).", "The undoped values hang on the gap, and the coefficient above all on the assumption that electrons and holes have the same relaxation time. At 900 K they hold only for a perfect crystal, since a real one's defects can outnumber so few carriers. At 900 K the coefficient can be tens of μV/K off, since the sums count no state over 18 kT from the Fermi level. At 300 and 600 K the gap is too wide for the sums to give them."]}, "run_times": {"this_property": ["r²SCAN single point (12 atoms, 36 k-points): 7 s on 4 vCPUs (AMD EPYC).", "r²SCAN single point (12 atoms, 144 k-points): 8 s on 16 vCPUs (AMD EPYC).", "r²SCAN single point with band energies (12 atoms, 36 k-points, bands at 146 k-points): 8 s on 16 vCPUs (AMD EPYC).", "r²SCAN single point with band energies (12 atoms, 36 k-points, bands at 29 k-points): 14 s on 4 vCPUs (AMD EPYC).", "r²SCAN+SOC single point with band energies, 2 runs (12 atoms, 36 k-points): 45 s (bands at 74 k-points) and 91 s (bands at 237 k-points) on 16 vCPUs (Intel Xeon).", "BoltzTraP2, band interpolation and Boltzmann transport (12 atoms, 11 bands, 271 irreducible k-points): 4 s on 4 vCPUs (AMD EPYC).", "BoltzTraP2, band interpolation and search for valleys (12 atoms, 11 bands, 271 irreducible k-points): 2 s on 4 vCPUs (AMD EPYC).", "Together these used 42 vCPU-minutes."]}}